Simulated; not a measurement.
{"formula": "CsVI3", "space_group": "P6_3/mmc", "property": "orbital make-up of the electronic states", "method": {"name": "r²SCAN+U+rVV10 (U = 1 eV on V), with Löwdin's projections of the states", "program": "our DFT code", "known_error": "In our tests on eleven compounds of Cr to Ni, VASP's U, which acts on other orbitals than our DFT code's, gave the d states 1 to 9 points more of the valence edge, in one made the lowest empty state another band's, and moved the d states' centre up by up to 0.4 eV and the anion's p down by up to 0.6 in the five where those were compared, while another choice of orbitals often changes a share by 10 to 60% of itself."}, "notes": ["Our DFT code projects the states on free atoms' orbitals, made orthogonal by Löwdin's method, and our own script averages over energy, so counts and shares are approximate.", "A shell's centre is the mean energy of the middle 80% of its filled states, over all its element's atoms, and its marks are the means around their 10% and 90% points. Its count includes its share of the bonds, so a formally empty shell has one too.", "Energies are from the valence-band top, and states are counted down to −17 eV. A shell may have gaps between its marks, so its centre is a mean and needn't be a level. Weight in a distant band can pull a mark far out, and the centre too.", "The U lowers the filled states of the shell that it acts on and raises the empty ones, so these figures depend on its size.", "The shares of the highest filled and the lowest empty state are means over any states that are degenerate with them. Those within 0.3 eV can differ, since a flatter band nearby can outweigh that state.", "The rest of the states lies in shells that aren't named, such as most elements' outer s, or in no orbital, as between the atoms. Most metals' empty p shells aren't projected on, so their neighbours' counts and shares take in part of that weight.", "The empty d shell of Cs isn't projected on, so the other atoms' shares take in part of that weight.", "These states are calculated without spin–orbit coupling, which would split Cs 5p and I 5p.", "The remaining notes are on the crystal's structure and ground state.", "In our tests on five chlorides and bromides, the gap in r²SCAN with a U was up to 1.5 eV too narrow.", "r²SCAN+U+rVV10 can choose the wrong magnetic order, or give one to a crystal that really has none."], "values": {"filled_shells": {"Cs 5p": {"electrons_per_atom": 6.0, "centre_eV": -8.11, "lower_mark_eV": -8.2, "upper_mark_eV": -8.1}, "V 3d": {"electrons_per_atom": 3.7, "centre_eV": -0.81, "lower_mark_eV": -2.9, "upper_mark_eV": -0.1}, "I 5p": {"electrons_per_atom": 5.5, "centre_eV": -2.13, "lower_mark_eV": -3.5, "upper_mark_eV": -0.9}}, "shares_within_0.3_eV_of_the_valence_band_top_percent": {"V 3d": 77, "I 5p": 22, "the rest": 1}, "shares_within_0.3_eV_of_the_conduction_band_bottom_percent": {"V 3d": 77, "I 5p": 15, "the rest": 8}, "shares_of_the_highest_filled_state_percent": {"V 3d": 72, "I 5p": 27, "the rest": 1}, "shares_of_the_lowest_empty_state_percent": {"V 3d": 77, "I 5p": 12, "the rest": 11}}, "structure": {"cell": {"a": 8.11, "c": 6.765}, "sites": [["Cs", "2c", "1/3", "2/3", 0.25], ["V", "2a", 0, 0, 0], ["I", "6h", 0.8358, 0.6716, 0.25]], "relaxed_in": "r²SCAN+U+rVV10 (U = 1 eV on V)", "starting_structure": "a measured one from the Crystallography Open Database"}, "ground_state": {"method": "r²SCAN+U+rVV10", "program": "our DFT code", "energy_above_hull_meV_per_atom": 0, "magnetic_order": "antiferromagnetic"}, "notes_on_the_results": {"notes": ["The highest energy at which Cs 5p holds most of the states is −8.03 eV, and the next band begins 3.55 eV above that."]}, "run_times": {"this_property": ["Our DFT code, r²SCAN+U+rVV10 single point with density of states (20 atoms, 36 k-points, 224-point k-mesh for the density of states, spin-polarised): 2.0 min on 16 vCPUs (AMD EPYC)."]}}